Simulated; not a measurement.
{"material": "amorphous SiO₂/largely crystalline HfO₂ with an oxide layer of 50% Ag and 50% Ba", "family": "dipole layers between amorphous silica and largely crystalline hafnia", "design": {"dopant": "Ag", "codopant": "Ba", "share": 50}, "added_cations_1e14_per_cm2": {"Ag": 3.63, "Ba": 3.63}, "method": "Learned potentials made this structure. NEP89 quenched the two films, and PET-MAD relaxed them, and then, with every mass set to 25 u, melted the middle of the stack at 5000 K, held it at 3200 K for 4.5 ps, cooled it to 1400 K in 9 ps and then to 100 K, and relaxed it. r²SCAN at 500 eV (PAW, Γ point, dipole correction) then relaxed it for up to 12 steps, towards 0.12 eV/Å. Atoms tagged 0 stayed where the potentials put them, and those tagged 2 moved as one body. The undoped stacks' and crystalline oxides' values were calculated beforehand in the DFT code, with the same PAW files. A threshold shift is the vacuum step of a blank, which is the same stack with a layer of HfO₂, less this stack's.", "check_against_measurements": "This method missed its check: for six elements, differences between mean shifts were 0.32 V off, where 0.25 was allowed and predicting no change gives 0.44. That supports a large change's direction, and not its size. The other quantities are unchecked. No measured shift was compared for Ag. No measured shift was compared for Ba.", "limits": "There is no silicon channel, gate metal or fixed charge, and the layer was put at the interface by hand. The potentials have no explicit long-range electrostatics. PET-MAD's energies favour large dipoles more than r²SCAN's do, so it probably exaggerates differences between layers. The slab's free faces can set its gap. The melt's height is fixed by an assumed volume for each oxide, which the added thickness mostly repeats.", "note": "This is one small glass. Its step scatters from glass to glass by 0.6 to 1.2 V, depending on the layer, so only the mean of many is a prediction. A state's shares are as the DFT code divides it among the atoms, and another division would give other shares.", "zero_of_the_shifts": "The blank only adds HfO₂ to HfO₂, which should shift nothing, yet its vacuum step lies 0.26 ± 0.05 V from that of the stack with no layer, for an unknown cause. So the zero of these shifts is unsure by about that much, and those from the blank were mostly more negative than the measured ones.", "threshold_shift_of_all_cells_V": {"mean": -1.157, "standard_error": 0.089, "cells": 121, "mean_from_the_stack_with_no_layer": -0.899}, "r2SCAN": {"vacuum_step_hafnia_less_silica_eV": 0.021, "slab_gap_eV": 2.734, "highest_filled_state_shares": {"Si": 0.0, "O": 0.44, "Hf": 0.03, "Ba": 0.0, "Ag": 0.52}, "lowest_empty_state_shares": {"Si": 0.06, "O": 0.5, "Hf": 0.03, "Ba": 0.04, "Ag": 0.38}, "threshold_shift_V": -2.422, "largest_force_left_eV_per_angstrom": 0.103, "dopants": {"Ag": {"effective_coordination_number": 3.3, "oxygen_bond_angstrom": 2.254, "share_of_its_oxygens_on_Si": 0.67, "share_of_its_oxygens_on_Hf": 0.58}, "Ba": {"effective_coordination_number": 6.09, "oxygen_bond_angstrom": 2.746, "share_of_its_oxygens_on_Si": 0.67, "share_of_its_oxygens_on_Hf": 0.52}}, "Si_O_Si_bridges": 41, "oxygens_on_one_Si": 14, "O_O_bonds": 0}, "structure_from_the_learned_potentials": {"cell_angstrom": [10.5, 10.5, 29.0], "elements": "Si O O O O O Si Si Si O O Si O O O O Si O Si O O Si Si O O O Si O O Si O O Si Si O Si O Si O O Si Si Si O O O O O Si O O O O O O O O O Si O O O Si O Si O Si O O O Si O Hf Hf Hf O O O O O O O O O O O O Hf Hf Hf O O Hf Hf Hf O Hf Hf O Hf Hf O O O O O Hf O O O Hf Hf O Hf O O O Hf O Hf O O O O O O O O Hf O O O O O O Hf Hf Hf O Hf O O O O O O O Ba O Ag O Ag Ag Ag Ba Ba Ba O", "tags": "11100010111010010101100000010100011110001100100101010010101101101001010122221122211221111112112221212121112211112111221221111222221221212221112211111111111111", "positions_angstrom": [[9.119, 5.649, 11.126], [8.727, 4.785, 9.825], [7.729, 9.44, 9.711], [1.648, 9.165, 5.637], [3.771, 7.743, 5.259], [7.476, 1.032, 5.9], [9.183, 1.082, 14.226], [8.667, 5.42, 8.313], [3.669, 0.109, 14.849], [9.006, 0.983, 12.565], [1.031, 0.251, 12.376], [5.131, 8.196, 6.046], [9.531, 9.126, 11.72], [7.151, 5.95, 8.193], [3.136, 3.356, 7.202], [7.949, 5.738, 12.305], [9.757, 3.975, 6.291], [5.081, 0.32, 14.144], [4.71, 3.02, 7.174], [5.404, 0.475, 10.316], [1.72, 4.112, 9.574], [0.182, 9.459, 6.253], [2.316, 7.725, 5.955], [6.136, 0.165, 7.922], [9.752, 8.157, 5.916], [8.655, 4.036, 7.479], [6.038, 0.501, 6.363], [5.745, 3.553, 15.486], [9.465, 2.635, 5.486], [1.479, 4.252, 11.229], [4.958, 1.707, 6.236], [1.26, 6.576, 5.536], [10.224, 6.617, 6.101], [5.16, 4.829, 16.188], [0.153, 1.918, 14.282], [5.762, 2.151, 10.1], [4.922, 4.746, 17.799], [5.891, 5.716, 7.204], [1.317, 1.88, 8.504], [0.708, 3.971, 7.008], [6.782, 0.193, 9.369], [1.359, 1.625, 13.222], [0.189, 0.71, 8.663], [9.818, 6.382, 7.672], [6.52, 8.884, 15.822], [0.458, 9.828, 7.829], [9.933, 0.17, 5.537], [5.473, 3.051, 11.344], [9.016, 1.282, 6.254], [1.463, 2.838, 12.113], [6.062, 6.858, 6.03], [10.263, 0.556, 10.175], [9.345, 1.273, 7.874], [4.539, 5.926, 8.096], [3.796, 7.586, 9.945], [2.402, 7.455, 7.566], [9.058, 7.121, 10.381], [9.585, 5.311, 5.363], [10.066, 0.133, 11.702], [2.715, 5.116, 11.749], [4.741, 8.423, 7.617], [6.327, 6.049, 16.234], [7.248, 7.093, 13.112], [5.104, 2.772, 8.719], [8.347, 8.482, 10.868], [5.697, 9.625, 5.54], [1.774, 3.389, 8.073], [0.057, 5.057, 11.585], [5.662, 4.224, 6.605], [2.678, 1.148, 14.008], [3.788, 7.325, 8.372], [7.317, 1.703, 9.711], [4.522, 4.642, 23.301], [8.022, 9.895, 23.319], [6.272, 1.978, 22.204], [8.022, 0.863, 21.927], [0.958, 10.288, 18.022], [3.912, 5.735, 15.603], [6.273, 8.6, 23.688], [4.523, 3.389, 21.716], [8.025, 8.644, 21.734], [8.277, 7.572, 14.182], [3.035, 9.998, 19.39], [6.27, 5.789, 23.734], [6.268, 0.544, 23.74], [3.456, 0.366, 16.415], [6.177, 9.91, 19.317], [4.556, 3.472, 19.564], [4.567, 8.71, 19.606], [6.38, 6.176, 18.483], [3.466, 8.912, 14.743], [4.522, 0.862, 21.919], [9.748, 6.531, 18.255], [1.202, 3.563, 19.641], [4.521, 9.896, 23.316], [1.021, 0.863, 21.92], [1.022, 4.644, 23.306], [7.872, 3.407, 19.586], [4.524, 8.642, 21.733], [5.042, 7.674, 15.662], [8.02, 4.642, 23.305], [0.169, 4.864, 18.628], [2.772, 0.546, 23.737], [8.332, 2.354, 17.906], [6.25, 7.442, 20.093], [6.222, 4.729, 19.889], [2.773, 7.232, 22.213], [9.768, 3.35, 23.68], [9.757, 2.404, 20.071], [8.111, 5.09, 18.29], [2.691, 1.072, 18.186], [1.126, 8.903, 19.6], [9.775, 8.602, 23.69], [7.967, 9.063, 19.543], [1.042, 2.29, 18.041], [8.564, 10.044, 17.638], [8.022, 6.118, 21.921], [9.771, 1.981, 22.208], [2.88, 4.61, 19.601], [9.773, 7.233, 22.214], [2.774, 5.791, 23.734], [2.781, 7.618, 20.132], [9.719, 10.151, 19.935], [9.765, 7.557, 20.033], [2.747, 2.108, 20.089], [2.773, 3.35, 23.672], [1.017, 3.39, 21.722], [9.773, 0.545, 23.741], [2.772, 1.979, 22.203], [8.021, 3.39, 21.719], [4.349, 2.185, 18.07], [9.772, 5.79, 23.734], [1.023, 6.115, 21.92], [0.987, 7.636, 18.069], [1.022, 8.641, 21.732], [9.837, 0.995, 18.43], [1.022, 9.897, 23.315], [6.272, 7.233, 22.213], [6.27, 3.348, 23.673], [8.513, 8.599, 15.989], [6.327, 2.223, 20.06], [9.637, 6.952, 16.306], [4.523, 6.115, 21.916], [2.772, 8.603, 23.686], [9.339, 10.131, 14.93], [8.03, 1.98, 14.825], [7.877, 7.652, 18.068], [8.545, 4.246, 15.751], [4.804, 7.691, 17.755], [2.76, 6.185, 18.032], [7.048, 8.115, 11.787], [1.912, 8.384, 16.272], [3.121, 5.296, 13.753], [5.777, 2.43, 13.491], [5.09, 5.483, 10.91], [4.358, 9.207, 11.984], [6.303, 1.024, 16.781], [5.697, 6.98, 13.589]]}, "structure_after_r2SCAN": {"cell_angstrom": [10.5, 10.5, 29.0], "elements": "Si O O O O O Si Si Si O O Si O O O O Si O Si O O Si Si O O O Si O O Si O O Si Si O Si O Si O O Si Si Si O O O O O Si O O O O O O O O O Si O O O Si O Si O Si O O O Si O Hf Hf Hf O O O O O O O O O O O O Hf Hf Hf O O Hf Hf Hf O Hf Hf O Hf Hf O O O O O Hf O O O Hf Hf O Hf O O O Hf O Hf O O O O O O O O Hf O O O O O O Hf Hf Hf O Hf O O O O O O O Ba O Ag O Ag Ag Ag Ba Ba Ba O", "tags": "11100010111010010101100000010100011110001100100101010010101101101001010122221122211221111112112221212121112211112111221221111222221221212221112211111111111111", "positions_angstrom": [[9.259, 5.851, 11.099], [8.778, 4.934, 9.857], [7.933, 9.617, 9.615], [1.648, 9.165, 5.637], [3.771, 7.743, 5.259], [7.476, 1.032, 5.9], [9.386, 1.487, 14.111], [8.667, 5.42, 8.313], [3.996, 0.535, 14.657], [9.193, 1.309, 12.461], [1.173, 0.419, 12.399], [5.131, 8.196, 6.046], [9.599, 9.306, 11.789], [7.151, 5.95, 8.193], [3.136, 3.356, 7.202], [8.119, 5.983, 12.299], [9.757, 3.975, 6.291], [5.33, 0.668, 13.804], [4.71, 3.02, 7.174], [5.585, 0.595, 10.338], [1.766, 4.207, 9.503], [0.182, 9.459, 6.253], [2.316, 7.725, 5.955], [6.136, 0.165, 7.922], [9.752, 8.157, 5.916], [8.655, 4.036, 7.479], [6.038, 0.501, 6.363], [6.115, 4.07, 15.319], [9.465, 2.635, 5.486], [1.599, 4.415, 11.149], [4.958, 1.707, 6.236], [1.26, 6.576, 5.536], [10.224, 6.617, 6.101], [5.492, 5.325, 16.029], [0.375, 2.262, 14.177], [5.881, 2.264, 10.071], [5.31, 5.255, 17.64], [5.891, 5.716, 7.204], [1.317, 1.88, 8.504], [0.708, 3.971, 7.008], [6.901, 0.319, 9.316], [1.544, 1.858, 13.123], [0.189, 0.71, 8.663], [9.818, 6.382, 7.672], [6.754, 9.38, 15.668], [0.458, 9.828, 7.829], [9.933, 0.17, 5.537], [5.644, 3.234, 11.265], [9.016, 1.282, 6.254], [1.587, 2.971, 11.93], [6.062, 6.858, 6.03], [10.368, 0.568, 10.181], [9.345, 1.273, 7.874], [4.539, 5.926, 8.096], [3.818, 7.616, 9.932], [2.402, 7.455, 7.566], [9.251, 7.31, 10.334], [9.585, 5.311, 5.363], [10.2, 0.289, 11.742], [2.844, 5.253, 11.687], [4.741, 8.423, 7.617], [6.627, 6.57, 16.064], [7.393, 7.374, 13.04], [5.104, 2.772, 8.719], [8.513, 8.666, 10.803], [5.697, 9.625, 5.54], [1.774, 3.389, 8.073], [0.194, 5.238, 11.527], [5.662, 4.224, 6.605], [2.908, 1.506, 13.868], [3.788, 7.325, 8.372], [7.408, 1.853, 9.568], [4.904, 5.227, 23.102], [8.404, 10.479, 23.12], [6.654, 2.562, 22.006], [8.404, 1.447, 21.728], [1.339, 10.84, 17.809], [4.191, 6.166, 15.463], [6.656, 9.185, 23.49], [4.905, 3.974, 21.517], [8.408, 9.229, 21.535], [8.417, 7.907, 14.085], [3.422, 10.558, 19.164], [6.652, 6.374, 23.535], [6.651, 1.128, 23.542], [3.894, 0.856, 16.22], [6.554, 10.458, 19.104], [4.924, 4.022, 19.372], [4.938, 9.27, 19.434], [6.731, 6.709, 18.32], [3.726, 9.345, 14.598], [4.904, 1.446, 21.72], [10.098, 7.07, 18.08], [1.577, 4.105, 19.445], [4.904, 10.481, 23.117], [1.404, 1.448, 21.721], [1.404, 5.228, 23.108], [8.258, 3.96, 19.388], [4.906, 9.226, 21.534], [5.286, 8.162, 15.571], [8.403, 5.227, 23.106], [0.514, 5.416, 18.485], [3.154, 1.131, 23.538], [8.719, 2.904, 17.7], [6.641, 8.012, 19.899], [6.595, 5.292, 19.728], [3.156, 7.817, 22.015], [10.151, 3.935, 23.481], [10.138, 2.956, 19.866], [8.464, 5.63, 18.093], [3.064, 1.63, 17.967], [1.519, 9.468, 19.404], [10.157, 9.187, 23.491], [8.348, 9.607, 19.356], [1.419, 2.852, 17.822], [8.934, 10.554, 17.452], [8.405, 6.702, 21.722], [10.153, 2.565, 22.01], [3.245, 5.166, 19.387], [10.156, 7.818, 22.016], [3.156, 6.376, 23.535], [3.153, 8.19, 19.928], [10.1, 10.715, 19.742], [10.094, 8.116, 19.836], [3.121, 2.656, 19.876], [3.155, 3.935, 23.473], [1.4, 3.975, 21.524], [10.155, 1.13, 23.542], [3.154, 2.564, 22.004], [8.404, 3.975, 21.52], [4.705, 2.748, 17.854], [10.154, 6.375, 23.536], [1.406, 6.7, 21.721], [1.314, 8.186, 17.906], [1.405, 9.226, 21.534], [10.214, 1.532, 18.23], [1.404, 10.482, 23.116], [6.655, 7.818, 22.014], [6.653, 3.933, 23.475], [8.748, 9.026, 15.85], [6.71, 2.787, 19.838], [9.997, 7.464, 16.116], [4.906, 6.7, 21.717], [3.154, 9.188, 23.488], [9.551, 10.523, 14.758], [8.271, 2.433, 14.69], [8.22, 8.184, 17.855], [8.859, 4.761, 15.58], [5.117, 8.188, 17.621], [3.049, 6.692, 17.75], [7.174, 8.289, 11.644], [2.118, 8.87, 16.041], [3.305, 5.594, 13.678], [6.14, 2.83, 13.435], [5.264, 5.67, 10.965], [4.426, 9.36, 11.926], [6.655, 1.514, 16.707], [5.838, 7.298, 13.485]]}, "run_times": ["melt and quench of 2 cells with the learned potential PET-MAD, 64 runs (158 atoms): 1,926 to 5,491 s each on 4 vCPUs (AMD EPYC, Intel Xeon).", "r²SCAN relaxation, 122 runs (158 atoms): 113 to 1,238 s each on 16 vCPUs (AMD EPYC, Intel Xeon).", "HSE06 single point, 3 runs (158 atoms): 436 to 869 s each on 16 vCPUs (AMD EPYC, Intel Xeon)."]}